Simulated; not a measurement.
{"formula": "ZrTi4N2", "space_group": "R-3m", "property": "phonon-limited electrical resistivity", "method": {"name": "An attempt at harmonic phonons and their coupling to the electrons by linear response in r²SCAN, without spin–orbit coupling", "program": "dft", "known_error": "In our tests, several metals that have been made had an imaginary phonon in PBEsol, and of the 48 that didn't, three had one in r²SCAN."}, "notes": ["The run wasn't on the structure given, but on the one to which it relaxes again in r²SCAN without moments."], "caution": "The crystal's structure or ground state is in some doubt; see the notes after the results.", "values": {"resistivity_300K_microohm_cm": null}, "structure": {"cell": {"a": 3.007, "c": 37.356}, "sites": [["Zr", "3a", 0, 0, 0], ["Ti", "6c", 0, 0, 0.1334], ["Ti", "6c", 0, 0, 0.4053], ["N", "6c", 0, 0, 0.2312]], "relaxed_in": "r²SCAN", "starting_structure": "a calculated one from the Alexandria database"}, "ground_state": {"method": "r²SCAN", "program": "dft", "energy_above_hull_meV_per_atom": 102, "magnetic_order": "antiferromagnetic", "kind_of_order_is_decided_in_this_method": false}, "notes_on_the_results": {"notes": ["No value is given. The ground state has moments, which a run in PBEsol didn't keep, and this calculation is of the crystal without them.", "In r²SCAN it has an imaginary harmonic phonon, of 6.6i meV at Γ. The crystal may distort, or be held by its atoms' own motion, or the functional may be wrong. Over the two modes of that frequency, Ti has 66% of the atoms' mean square displacement and N 34%. That displacement is 100% in the plane of a and b. Ti moves almost rigidly with its nearest neighbours (N).", "The remaining notes are on the crystal's structure and ground state.", "The magnetic order is undecided, since the lowest states are too close to rank with confidence. DFT often gives a metal weak moments that the real one lacks, so this one's may not be real."]}, "run_times": {"this_property": ["r²SCAN single point, 2 runs (7 atoms): 6 s (121 k-points) and 25 s (1,024 k-points) on 4 vCPUs.", "r²SCAN relaxation (7 atoms, 400 k-points, 6 steps): 10 s on 4 vCPUs (Intel Xeon 6975P-C).", "r²SCAN DFPT electron–phonon coupling with its ground state, Boltzmann resistivity and Eliashberg equations, stopped early after an imaginary phonon (7 atoms, 432 k-points, 16-point q-mesh): 82 s on 60 vCPUs (Intel Xeon).", "Together these used 85 vCPU-minutes."]}}